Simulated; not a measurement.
{"formula": "Sc3Mg2In", "space_group": "P-3m1", "property": "relaxed structure and formation energy", "method": {"name": "r²SCAN", "program": "dft", "known_error": "On alloys and other crystals with few anions or none in our tests, it missed measured formation enthalpies by 0.05 eV per atom and volumes by 1.5% on average. Its competing phases and elements may have used any of our builds. Put on one zero, their energies agreed within 0.13 meV per atom in nine of ten, but about one magnetic run in fifty ended in another state."}, "notes": ["A learned potential took the relaxation's first steps, and DFT finished it. No distortion of lower symmetry was looked for, except any that an order of spins or orbitals brings, so the crystal may be unstable against one.", "The hull is built from a list of measured and predicted phases of these elements, in the same method. Most of those were relaxed by a learned potential and then loosely by DFT, which in a few left the potential's cell as it was.", "In our tests the cohesive energies of 22 transition metals missed by 0.4 eV per atom on average, and a compound carries its elements' errors in proportion.", "The states at the Fermi level are averaged over about 0.1 eV.", "A label such as Sc1 counts that element's sites, in the structure's order.", "The formation energy is relative to hcp Sc (ferromagnetic in r²SCAN, unlike the real metal; the moments lower that metal by about 40 meV per Sc atom), hcp Mg and tetragonal In."], "caution": "Some of these results are doubtful; see the notes after them.", "structure": {"cell": {"a": 5.041, "c": 6.185}, "sites": [["Sc", "1a", 0, 0, 0], ["Sc", "2d", "1/3", "2/3", 0.3343], ["Mg", "2d", "1/3", "2/3", 0.8443], ["In", "1b", 0, 0, 0.5]], "relaxed_in": "r²SCAN", "before_relaxation": {"source": "a guess, made by putting other elements into another crystal's structure, and relaxing or resizing it with learned potentials", "space_group": "P-3m1", "cell": {"a": 5.036, "c": 6.18}, "sites": [["Sc", "1a", 0, 0, 0], ["Sc", "2d", "1/3", "2/3", 0.3384], ["Mg", "2d", "1/3", "2/3", 0.8497], ["In", "1b", 0, 0, 0.5]]}}, "values": {"formation_energy_eV_per_atom": -0.253, "energy_above_hull_meV_per_atom": 6, "cohesive_energy_eV_per_atom": 3.24, "band_gap_eV": 0.0, "states_at_fermi_level_per_eV_per_atom": 0.78, "unenhanced_sommerfeld_coefficient_mJ_per_K2_per_mol_of_atoms": 1.84, "density_g_per_cm3": 3.64, "volume_Å3_per_atom": 22.68, "magnetic_order": "antiferromagnetic", "kind_of_order_is_decided_in_this_method": false, "net_moment_μB_per_formula_unit": 0.0, "dimensions_of_bonding": 3, "is_polar": false, "nearest_neighbours_Å": {"Sc–Mg": 3.03, "Sc–In": 3.09}, "neighbours": {"Sc1": "6 Mg at 3.07 Å, 2 In at 3.09 Å and 6 Sc at 3.57 Å", "Sc2": "5 Mg (1 at 3.03, 3 at 3.11 and 1 at 3.15 Å), 3 In at 3.09 Å and 6 Sc (3 at 3.56 and 3 at 3.57 Å)", "Mg": "8 Sc at 3.03 to 3.15 Å, 3 Mg at 3.49 Å and 3 In at 3.61 Å", "In": "8 Sc at 3.09 Å and 6 Mg at 3.61 Å"}, "lowest_mixture_of_other_formulas": [{"formula": "ScMg3", "space_group": "P6_3/mmc", "share_of_atoms": 0.444, "formation_energy_eV_per_atom": -0.033, "structure_is_from": "the Materials Project"}, {"formula": "Sc2In", "space_group": "P6_3/mmc", "share_of_atoms": 0.333, "formation_energy_eV_per_atom": -0.477, "structure_is_from": "the Materials Project"}, {"formula": "Sc3In", "space_group": "P6_3/mmc", "share_of_atoms": 0.222, "formation_energy_eV_per_atom": -0.382, "structure_is_from": "the Materials Project"}], "energy_above_that_mixture_meV_per_atom": 6}, "notes_on_the_results": {"notes": ["Learned potentials relaxed some other structures of this formula and put them higher, and DFT didn't calculate them, so one may still be lower. The nearest is in space group P4/mmm, and is estimated to lie about 25 meV per atom higher.", "The relaxed crystal is itself among the listed phases, one built by analogy with a form of Sc₃Cd₂In.", "The magnetic order is undecided, since the lowest states are too close to rank with confidence. DFT often gives a metal weak moments that the real one lacks, so this one's may not be real.", "In its magnetic order, a distortion strains the crystal by up to 1.1%, which is averaged out in the structure that is given."]}, "run_times": {"relaxation_and_ground_state": ["The learned potential PET-MAD, first guess at the structure, which DFT may not use (6 atoms): 12 s on 4 vCPUs (AMD EPYC).", "r²SCAN single point, 10 runs (6 atoms): from 7 s (486 k-points, light settings) to 26 s (864 k-points, spin-polarised) on 4 vCPUs (AMD EPYC), summing to 2.4 min.", "r²SCAN single point, 6 runs (12 atoms, spin-polarised): from 6 s (243 k-points, light settings) to 29 s (224 k-points, light settings) on 16 vCPUs (AMD EPYC), summing to 91 s.", "r²SCAN relaxation (6 atoms, 288 k-points, 5 steps): 14 s on 4 vCPUs (AMD EPYC).", "r²SCAN relaxation (12 atoms, 432 k-points, spin-polarised, 4 steps): 73 s on 16 vCPUs (AMD EPYC).", "r²SCAN single point with band energies (12 atoms, 432 k-points, bands at 239 k-points, spin-polarised): 42 s on 16 vCPUs (AMD EPYC).", "Together these used 66 vCPU-minutes."]}}